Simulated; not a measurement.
{"material": "Ag(111) on CoSi₂(110) (fluorite structure)", "family": "metal films on silicides and a germanide", "design": {"metal": "Ag(111)", "substrate": "CoSi2(110)"}, "interface": "Ag(111) on CoSi₂(110) (fluorite structure)", "metal_structure": "fcc", "model": "A clean film on a clean face, at 0 K. It is strained to a common cell with at least six of its atoms to a layer, and never to a smaller one or a multiple of that, even where the two lattices match, so it usually meets the face at many different sites. The work of adhesion is the work to part them, or twice the metal's surface energy if that is less. The contact angle follows from it by the Young–Dupré equation.", "method": "r²SCAN+rVV10 with PAW at 450 eV, in the DFT code. The learned potential PET-MAD searched for the face's reconstruction and the film's placing, and DFT relaxed the lowest that it found, with the ceramic's lower half held and the film's outer layers rigid. There is no dipole correction. Each material's crystal and surface energy, and an insulator's band edges, were calculated once beforehand, and aren't among this design's timed runs.", "check_against_measurements": {"summary": "No measurement of wetting was found for these crystals, so the values are unchecked. On insulating oxides and halides, the same method's changes were 0.73 J/m² off, against 0.84 for predicting none.", "properties": {}}, "work_of_adhesion_J_per_m2": 2.35, "work_to_part_J_per_m2": 2.35, "work_to_part_before_sides_relax_J_per_m2": 2.42, "work_to_part_by_PET_MAD_J_per_m2": 1.79, "given_back_as_sides_relax_J_per_m2": {"film": 0.05, "ceramic": 0.02}, "contact_angle_degrees": 26, "metal_surface_energy_J_per_m2": 1.24, "ceramic_surface_energy_mean_of_both_faces_J_per_m2": 2.19, "first_layer_above_highest_ceramic_atom_angstrom": 2.21, "first_layer_to_nearest_ceramic_atom": {"Ag–Si": {"least_angstrom": 2.48, "mean_angstrom": 2.66, "film_atoms": 11, "film_atoms_near_the_least": 9, "near_means_within_angstrom": 0.35}, "Ag–Co": {"least_angstrom": 2.56, "mean_angstrom": 2.9, "film_atoms": 11, "film_atoms_near_the_least": 7, "near_means_within_angstrom": 0.35}}, "in_the_top_angstrom_of_a_cell_of_the_bare_face": "1 Co and 2 Si", "area_angstrom2": 79.7, "film_principal_strains": [0.0364, -0.0281], "angle_as_laid_between_film_shortest_in_plane_bond_and_face_shortest_repeat_degrees": 19.5, "k_mesh": [4, 3, 1], "crystals": ["CoSi₂ is indexed in Fm-3m, with a = 5.308 Å, as DFT relaxed it. It started from the Crystallography Open Database's entry 1008148, which PET-MAD relaxed first."], "structure_relaxed_by_PET_MAD": {"cell_angstrom": [[7.506, 0.0, 0.0], [0.0, 10.615, 0.0], [0.0, 0.0, 27.94]], "elements": ["Si", "Si", "Si", "Si", "Si", "Si", "Si", "Si", "Co", "Co", "Co", "Co", "Si", "Si", "Si", "Si", "Si", "Si", "Si", "Si", "Co", "Co", "Co", "Co", "Si", "Si", "Si", "Si", "Si", "Si", "Si", "Si", "Co", "Co", "Co", "Co", "Si", "Si", "Si", "Si", "Si", "Si", "Si", "Si", "Co", "Co", "Co", "Co", "Si", "Si", "Si", "Si", "Si", "Si", "Si", "Si", "Co", "Co", "Co", "Co", "Ag", "Ag", "Ag", "Ag", "Ag", "Ag", "Ag", "Ag", "Ag", "Ag", "Ag", "Ag", "Ag", "Ag", "Ag", "Ag", "Ag", "Ag", "Ag", "Ag", "Ag", "Ag", "Ag", "Ag", "Ag", "Ag", "Ag", "Ag", "Ag", "Ag", "Ag", "Ag", "Ag", "Ag", "Ag", "Ag", "Ag", "Ag", "Ag", "Ag", "Ag", "Ag", "Ag", "Ag"], "positions_angstrom": [[1.883, 3.995, 5.572], [1.883, 9.302, 5.572], [5.636, 3.995, 5.572], [5.636, 9.302, 5.572], [1.883, 1.321, 5.571], [1.883, 6.629, 5.571], [5.636, 1.321, 5.571], [5.636, 6.629, 5.571], [0.007, 0.004, 5.5], [0.007, 5.311, 5.5], [3.76, 0.004, 5.5], [3.76, 5.311, 5.5], [0.004, 1.316, 7.375], [0.004, 6.624, 7.375], [3.757, 1.316, 7.375], [3.757, 6.624, 7.375], [0.004, 3.996, 7.374], [0.004, 9.303, 7.374], [3.757, 3.996, 7.374], [3.757, 9.303, 7.374], [1.88, 2.656, 7.408], [1.88, 7.964, 7.408], [5.634, 2.656, 7.408], [5.634, 7.964, 7.408], [1.877, 3.981, 9.267], [1.877, 9.288, 9.267], [5.63, 3.981, 9.267], [5.63, 9.288, 9.267], [1.877, 1.327, 9.267], [1.877, 6.635, 9.267], [5.63, 1.327, 9.267], [5.63, 6.635, 9.267], [0.0, 0.0, 9.267], [0.0, 5.308, 9.267], [3.753, 0.0, 9.267], [3.753, 5.308, 9.267], [0.003, 1.293, 11.179], [0.005, 6.639, 11.151], [3.737, 1.303, 11.186], [3.758, 6.612, 11.153], [0.002, 4.0, 11.16], [0.009, 9.302, 11.171], [3.75, 3.968, 11.156], [3.744, 9.312, 11.164], [1.857, 2.658, 11.157], [1.889, 7.949, 11.142], [5.631, 2.62, 11.155], [5.623, 7.988, 11.139], [1.856, 4.009, 13.002], [1.874, 9.24, 12.985], [5.673, 4.002, 12.902], [5.607, 9.312, 12.977], [1.859, 1.341, 12.992], [1.914, 6.593, 12.964], [5.636, 1.29, 12.995], [5.61, 6.615, 12.883], [0.022, -0.023, 13.077], [-0.018, 5.357, 13.026], [3.708, -0.019, 13.068], [3.789, 5.263, 13.018], [2.546, 2.764, 15.209], [7.294, 1.803, 15.136], [4.592, 0.876, 15.407], [3.192, 5.701, 15.481], [0.484, 4.617, 15.447], [5.229, 3.748, 15.345], [3.901, 8.544, 15.031], [1.138, 7.57, 15.215], [5.952, 6.6, 15.348], [1.85, 10.474, 15.321], [6.612, 9.478, 15.377], [4.169, 2.462, 17.72], [1.456, 1.497, 17.657], [6.243, 0.534, 17.722], [4.883, 5.353, 17.752], [2.13, 4.369, 17.756], [6.896, 3.377, 17.712], [5.528, 8.24, 17.686], [2.824, 7.325, 17.704], [7.614, 6.338, 17.702], [3.498, 10.165, 17.682], [0.768, 9.21, 17.697], [5.852, 2.144, 20.087], [3.123, 1.179, 20.087], [0.393, 0.214, 20.087], [6.535, 5.039, 20.087], [3.805, 4.074, 20.087], [1.076, 3.109, 20.087], [7.217, 7.934, 20.087], [4.488, 6.969, 20.087], [1.758, 6.004, 20.087], [5.17, 9.864, 20.087], [2.44, 8.899, 20.087], [2.668, 2.787, 22.44], [7.444, 1.822, 22.44], [4.715, 0.857, 22.44], [3.35, 5.682, 22.44], [0.621, 4.718, 22.44], [5.397, 3.752, 22.44], [4.033, 8.578, 22.44], [1.303, 7.613, 22.44], [6.08, 6.648, 22.44], [1.985, 10.508, 22.44], [6.762, 9.543, 22.44]]}, "structure_relaxed_by_DFT": {"cell_angstrom": [[7.506, 0.0, 0.0], [0.0, 10.615, 0.0], [0.0, 0.0, 27.94]], "elements": ["Si", "Si", "Si", "Si", "Si", "Si", "Si", "Si", "Co", "Co", "Co", "Co", "Si", "Si", "Si", "Si", "Si", "Si", "Si", "Si", "Co", "Co", "Co", "Co", "Si", "Si", "Si", "Si", "Si", "Si", "Si", "Si", "Co", "Co", "Co", "Co", "Si", "Si", "Si", "Si", "Si", "Si", "Si", "Si", "Co", "Co", "Co", "Co", "Si", "Si", "Si", "Si", "Si", "Si", "Si", "Si", "Co", "Co", "Co", "Co", "Ag", "Ag", "Ag", "Ag", "Ag", "Ag", "Ag", "Ag", "Ag", "Ag", "Ag", "Ag", "Ag", "Ag", "Ag", "Ag", "Ag", "Ag", "Ag", "Ag", "Ag", "Ag", "Ag", "Ag", "Ag", "Ag", "Ag", "Ag", "Ag", "Ag", "Ag", "Ag", "Ag", "Ag", "Ag", "Ag", "Ag", "Ag", "Ag", "Ag", "Ag", "Ag", "Ag", "Ag"], "positions_angstrom": [[1.883, 3.995, 5.572], [1.883, 9.302, 5.572], [5.636, 3.995, 5.572], [5.636, 9.302, 5.572], [1.883, 1.321, 5.571], [1.883, 6.629, 5.571], [5.636, 1.321, 5.571], [5.636, 6.629, 5.571], [0.007, 0.004, 5.5], [0.007, 5.311, 5.5], [3.76, 0.004, 5.5], [3.76, 5.311, 5.5], [0.004, 1.316, 7.375], [0.004, 6.624, 7.375], [3.757, 1.316, 7.375], [3.757, 6.624, 7.375], [0.004, 3.996, 7.374], [0.004, 9.303, 7.374], [3.757, 3.996, 7.374], [3.757, 9.303, 7.374], [1.88, 2.656, 7.408], [1.88, 7.964, 7.408], [5.634, 2.656, 7.408], [5.634, 7.964, 7.408], [1.877, 3.981, 9.267], [1.877, 9.288, 9.267], [5.63, 3.981, 9.267], [5.63, 9.288, 9.267], [1.877, 1.327, 9.267], [1.877, 6.635, 9.267], [5.63, 1.327, 9.267], [5.63, 6.635, 9.267], [0.0, 0.0, 9.267], [0.0, 5.308, 9.267], [3.753, 0.0, 9.267], [3.753, 5.308, 9.267], [0.009, 1.294, 11.157], [0.005, 6.64, 11.116], [3.74, 1.302, 11.161], [3.76, 6.619, 11.133], [0.004, 3.995, 11.14], [0.014, 9.306, 11.154], [3.755, 3.974, 11.125], [3.742, 9.311, 11.139], [1.869, 2.661, 11.157], [1.888, 7.949, 11.144], [5.635, 2.621, 11.158], [5.631, 7.991, 11.144], [1.861, 4.019, 12.982], [1.876, 9.241, 12.973], [5.672, 4.013, 12.88], [5.61, 9.316, 12.958], [1.859, 1.341, 12.979], [1.92, 6.586, 12.951], [5.63, 1.286, 12.982], [5.62, 6.607, 12.863], [0.019, -0.012, 13.054], [-0.008, 5.362, 12.996], [3.712, -0.025, 13.041], [3.795, 5.267, 12.997], [2.525, 2.775, 15.16], [7.26, 1.798, 15.123], [4.558, 0.892, 15.362], [3.148, 5.724, 15.432], [0.438, 4.601, 15.405], [5.185, 3.762, 15.314], [3.881, 8.563, 15.027], [1.082, 7.578, 15.152], [5.917, 6.599, 15.33], [1.825, 10.481, 15.292], [6.587, 9.488, 15.334], [4.166, 2.465, 17.647], [1.454, 1.516, 17.579], [6.249, 0.547, 17.626], [4.859, 5.369, 17.672], [2.129, 4.365, 17.666], [6.877, 3.388, 17.648], [5.524, 8.248, 17.625], [2.807, 7.345, 17.623], [7.613, 6.335, 17.62], [3.499, 10.173, 17.602], [0.757, 9.216, 17.61], [5.865, 2.147, 19.965], [3.136, 1.182, 19.965], [0.406, 0.216, 19.965], [6.548, 5.042, 19.965], [3.818, 4.077, 19.965], [1.088, 3.112, 19.965], [7.23, 7.937, 19.965], [4.5, 6.972, 19.965], [1.771, 6.007, 19.965], [5.183, 9.867, 19.965], [2.453, 8.902, 19.965], [2.681, 2.79, 22.318], [7.457, 1.825, 22.318], [4.728, 0.86, 22.318], [3.363, 5.685, 22.318], [0.634, 4.72, 22.318], [5.41, 3.755, 22.318], [4.045, 8.58, 22.318], [1.316, 7.615, 22.318], [6.093, 6.65, 22.318], [1.998, 10.51, 22.318], [6.775, 9.545, 22.318]]}, "run_times": ["search of a film's placings with PET-MAD (104 atoms): 44 s on 16 vCPUs (AMD EPYC).", "r²SCAN+rVV10 relaxation of a slab, 5 runs (44 to 104 atoms): 35 to 226 s each on 16 vCPUs (AMD EPYC)."]}